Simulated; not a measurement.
{"formula": "SrVMoO6", "space_group": "P1", "property": "band gap", "method": {"name": "HSE06, without phonons or spin–orbit coupling", "program": "dft", "known_error": "In our tests on seven magnetic oxides of Ti or V, HSE06's gap was 0.9 to 2.2 eV wider than the measured one."}, "notes": ["The least direct gap is taken within one spin.", "HSE06's band edges were sought on its k-mesh, at points where the ground state's bands lie at or near their edges, and where its own levels pointed to a narrower gap. So a place that symmetry doesn't fix is usually taken from those bands, and is only rough.", "Excitations within a partly filled d shell can absorb light far below this gap.", "Coordinates of k are in the reciprocal axes of the conventional cell.", "The remaining notes are on the crystal's structure and ground state.", "r²SCAN+U can choose the wrong magnetic order, or give one to a crystal that really has none.", "A U can give moments to a compound with one d electron that really has none, as it does the metal SrVO₃, and VO₂, whose ions really pair."], "caution": "The crystal's structure or ground state is in some doubt; see the notes after the results.", "structure": {"cell": {"a": 5.067, "b": 5.121, "c": 5.338, "alpha": 90.75, "beta": 91.43, "gamma": 118.07}, "sites": [["Sr", "1a", 0, 0, 0], ["V", "1a", 0.3291, 0.6701, 0.4457], ["Mo", "1a", 0.6563, 0.317, 0.5235], ["O", "1a", 0.0035, 0.3673, 0.678], ["O", "1a", 0.0034, 0.6081, 0.284], ["O", "1a", 0.3802, 0.0017, 0.6888], ["O", "1a", 0.4078, 0.3837, 0.2757], ["O", "1a", 0.6221, 0.6167, 0.6872], ["O", "1a", 0.6173, -0.0036, 0.2845]], "relaxed_in": "r²SCAN+U (U = 1 eV on V and 2.7 eV on Mo)", "starting_structure": "a calculated one from the Alexandria database"}, "values": {"band_gap_eV": 2.57, "gap_type": "indirect", "valence_top_at": "near k = (−0.32, 0.32, 0.36)", "conduction_bottom_at": "near k = (0.25, 0.34, 0.09)", "least_direct_gap_eV": 2.62, "least_direct_gap_at": "zone-boundary point k = (−0.5, 0.5, 0.5)", "sizes_of_the_largest_moments_within_atomic_spheres_μB": {"V": 0.73}}, "ground_state": {"method": "r²SCAN+U", "program": "dft", "energy_above_hull_meV_per_atom": 94, "band_gap_eV": 1.18, "magnetic_order": "ferromagnetic", "kind_of_order_is_decided_in_this_method": false}, "notes_on_the_results": {"notes": ["Both edges belong to the majority spin.", "The remaining notes are on the crystal's structure and ground state.", "The magnetic order is undecided, since the lowest states are too close to rank with confidence."]}, "run_times": {"this_property": ["HSE06 single point with band energies (9 atoms, 60 k-points, bands at 9 k-points, spin-polarised): 30 s on 16 vCPUs (AMD EPYC)."]}}